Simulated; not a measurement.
{"formula": "Na2PbUF8", "space_group": "Pmmm", "property": "magnetic ordering temperature, exchange couplings and magnons", "method": {"name": "r²SCAN+U (U = 1 eV on uranium) fit to collinear orders' energies, with a classical Monte Carlo", "program": "The DFT code and UppASD 6.0.2", "known_error": "Our tests had too few crystals with such spins to give its error."}, "notes": ["These values belong to the calculated collinear order, which may well not be the real one, and another order would have others.", "The couplings are from the energies of collinear orders, with the relaxed crystal held. 14 runs were made, in cells of up to 24 atoms. The k-meshes have 24 to 36 points.", "The Curie–Weiss temperature is much rougher than an ordering temperature, and can have the wrong sign where couplings compete.", "With the same couplings, quantum spins S would have mean-field and Curie–Weiss temperatures (S + 1)/S times as large as these classical ones.", "With a U the couplings and magnons may still be too strong. Classical spins order too low, which can hide that in the temperature.", "The remaining notes are on the crystal's structure and ground state.", "The ground state's moments on uranium are the spins alone, without the orbital moments that spin–orbit coupling brings. The real moments on uranium, and their order, may be quite different, or they may vanish.", "In our tests on UO₂, CeO₂ and CeF₃, the gap in r²SCAN+U was about 1 to 3 eV too narrow (against the measured gaps in Chen and Kaltsoyannis, J. Phys. Chem. C 126, 11426, 2022; Lukens et al., Chemical Science, 2023; and Itoh et al., Journal of Luminescence, 2009).", "With spin–orbit coupling a gap in r²SCAN+U is usually too narrow, so it needn't be nearer the real one than the gap without.", "r²SCAN+U can choose the wrong magnetic order, or give one to a crystal that really has none."], "caution": "Some of these results are doubtful; see the notes after them.", "values": {"neel_temperature_K": null}, "structure": {"cell": {"a": 4.012, "b": 5.616, "c": 7.987}, "sites": [["Na", "2q", 0, 0, 0.232], ["Pb", "1f", 0.5, 0.5, 0], ["U", "1h", 0.5, 0.5, 0.5], ["F", "2m", 0, 0.2448, 0], ["F", "2n", 0, 0.2764, 0.5], ["F", "4v", 0.5, 0.2555, 0.2811]], "relaxed_in": "r²SCAN+U (U = 1 eV on uranium)", "starting_structure": "a calculated one from the Alexandria database"}, "ground_state": {"method": "r²SCAN+U", "program": "dft", "energy_above_hull_meV_per_atom": 35, "magnetic_order": "antiferromagnetic"}, "notes_on_the_results": {"notes": ["Because of the f moments of U, none of the figures below is given as a value.", "They are fitted to E = −Σ J e·e over pairs of unit vectors, so a positive J favours parallel spins. There are 4 couplings, out to 8.0 Å, which take in those of longer bonds. Of the couplings, 1 is too small to tell from none, and taken as none. The fit misses the energies by 0.00 meV per spin, where those energies span 1.1 meV per spin. The spins are U 2.0 μB, by the orders' net moments. Spin–orbit coupling is left out, and the functional describes the f moments of U badly, so what follows may be far from the truth.", "The chief couplings in meV, each with the first atom's number of such neighbours and how their spins lie: U–U −0.53 (2 at 4.01 Å, opposed), −0.02 (2 at 5.62 Å, parallel), +0.01 (2 at 7.99 Å, opposed).", "All of one atom's couplings add up to: U +1.02 meV. In such a sum each counts as positive where it favours this order. In the model, parallel spins lie 1.1 meV per spin above this order, with the structure held.", "Cooled in UppASD, the model ends in another collinear order, 0.05 meV per spin below this order. That gain is 8.2% of the cooled state's energy. In that state the U–U pairs at 5.62 Å that are parallel in this order have a mean cosine of −1.00, and the U–U pairs at 7.99 Å that are opposed in this order have a mean cosine of +1.00.", "In a classical Monte Carlo (UppASD) the cooled state orders at 1.2 K, against 4.3 K in mean field. That state isn't the collinear order that was calculated. In one direction its order has next to no stiffness, since its layers or chains are hardly coupled or since couplings cancel, and a lone layer or chain of such spins never quite orders. So the Monte Carlo's figure is only an estimate: the temperature at which the order spreads across the finite sample that was simulated, or across one of its layers. Whether and where the real crystal orders would depend on its anisotropy and on quantum fluctuations, which are left out. The Curie–Weiss temperature is −4.2 K for these classical spins."]}, "run_times": {"this_property": ["r²SCAN+U single point, 14 runs (24 atoms, spin-polarised): from 56 s to 2.4 min (both of those: 24 k-points) on 4 vCPUs (Intel Xeon), summing to 23 min.", "UppASD, classical Heisenberg Monte Carlo temperature scan with the model's ground state (2 spins and 6 couplings per cell, supercells of some thousands of spins): 16 s on 16 vCPUs (Intel Xeon).", "Together these used 97 vCPU-minutes."]}}